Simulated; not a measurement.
{"material": "Mg(0001) on MoB(112) (α-MoB structure)", "family": "metal films on borides", "design": {"metal": "Mg(0001)", "substrate": "MoB(112)"}, "interface": "Mg(0001) on MoB(112) (α-MoB structure)", "metal_structure": "hcp", "model": "A clean film on a clean face, at 0 K. It is strained to a common cell with at least six of its atoms to a layer, and never to a smaller one or a multiple of that, even where the two lattices match, so it usually meets the face at many different sites. The work of adhesion is the work to part them, or twice the metal's surface energy if that is less. The contact angle follows from it by the Young–Dupré equation.", "method": "r²SCAN+rVV10 with PAW at 450 eV, in the DFT code. The learned potential PET-MAD searched for the face's reconstruction and the film's placing, and DFT relaxed the lowest that it found, with the ceramic's lower half held and the film's outer layers rigid. There is no dipole correction. Each material's crystal and surface energy, and an insulator's band edges, were calculated once beforehand, and aren't among this design's timed runs.", "check_against_measurements": {"summary": "The work of adhesion was compared with published wetting, mostly read at second hand (Samsonov 1973, Passerone 2006 and 2007, and others). Nearly all is of liquid drops, whose works were divided by 0.78, the median ratio of the liquids' measured tensions to the calculated surface energies. On 18 pairs, changes were 1.21 J/m² off, against 1.36 for predicting none. All 18 were calculated to wet fully, though 13 were measured at over 90°, perhaps on oxidised faces. Each value is then twice the metal's surface energy, whatever the substrate. With one disputed pair, Cu on TiB₂, the method is no better than predicting no change. The height is unchecked. Those pairs are all on TiB₂, ZrB₂ and HfB₂, so the other borides are unchecked, as are films of Sb, Bi and compounds.", "properties": {"work of adhesion": {"bar": "missed, with an error in a change of 1.21 J/m² where at most 0.45 was allowed, and 55% of signs right where 80% were needed", "least_change_taken_as_resolved": "1.3 J/m²"}}}, "warnings": ["To fit the cell, the film is strained by over 7% in one direction, far more than a thick film would hold. The work to part is that strained film's, while the metal's surface energy, which sets the contact angle and caps the work of adhesion, is the unstrained one."], "caution": "Some of these results are doubtful; see the notes after them.", "work_of_adhesion_J_per_m2": 1.33, "work_to_part_J_per_m2": 2.41, "work_to_part_before_sides_relax_J_per_m2": 2.93, "work_to_part_by_PET_MAD_J_per_m2": 2.2, "given_back_as_sides_relax_J_per_m2": {"film": 0.34, "ceramic": 0.18}, "contact_angle_degrees": 0, "metal_surface_energy_J_per_m2": 0.66, "ceramic_surface_energy_mean_of_both_faces_J_per_m2": 3.06, "first_layer_above_highest_ceramic_atom_angstrom": 1.91, "first_layer_to_nearest_ceramic_atom": {"Mg–B": {"least_angstrom": 2.29, "mean_angstrom": 2.46, "film_atoms": 9, "film_atoms_near_the_least": 9, "near_means_within_angstrom": 0.35}, "Mg–Mo": {"least_angstrom": 2.72, "mean_angstrom": 2.87, "film_atoms": 9, "film_atoms_near_the_least": 8, "near_means_within_angstrom": 0.35}}, "in_the_top_angstrom_of_a_cell_of_the_bare_face": "4 B and 4 Mo", "area_angstrom2": 77.0, "film_principal_strains": [0.0574, -0.0787], "angle_as_laid_between_film_shortest_in_plane_bond_and_face_shortest_repeat_degrees": 0.0, "k_mesh": [3, 3, 1], "crystals": ["MoB is indexed in I41/amd, with a = 3.111 Å, c = 16.931 Å, as DFT relaxed it. It started from the Crystallography Open Database's entry 9008953, which PET-MAD relaxed first."], "structure_relaxed_by_PET_MAD": {"cell_angstrom": [[-8.8, 0.0, 0.0], [-4.4, -8.747, 0.0], [0.0, 0.0, 27.912]], "elements": ["B", "B", "B", "B", "Mo", "Mo", "Mo", "Mo", "Mo", "Mo", "Mo", "Mo", "B", "B", "B", "B", "B", "B", "B", "B", "Mo", "Mo", "Mo", "Mo", "Mo", "Mo", "Mo", "Mo", "B", "B", "B", "B", "B", "B", "B", "B", "Mo", "Mo", "Mo", "Mo", "Mo", "Mo", "Mo", "Mo", "B", "B", "B", "B", "B", "B", "B", "B", "Mo", "Mo", "Mo", "Mo", "Mo", "Mo", "Mo", "Mo", "B", "B", "B", "B", "Mg", "Mg", "Mg", "Mg", "Mg", "Mg", "Mg", "Mg", "Mg", "Mg", "Mg", "Mg", "Mg", "Mg", "Mg", "Mg", "Mg", "Mg", "Mg", "Mg", "Mg", "Mg", "Mg", "Mg", "Mg", "Mg", "Mg", "Mg", "Mg", "Mg", "Mg", "Mg", "Mg", "Mg", "Mg", "Mg"], "positions_angstrom": [[-5.514, -2.298, 5.5], [-9.914, -2.298, 5.5], [-8.788, -6.671, 5.5], [-4.388, -6.671, 5.5], [-6.59, -6.08, 5.799], [-10.99, -6.08, 5.799], [-7.711, -1.707, 5.798], [-3.31, -1.707, 5.798], [-5.507, -8.707, 6.126], [-9.907, -8.707, 6.126], [-8.794, -4.333, 6.125], [-4.393, -4.333, 6.125], [-6.572, -3.67, 5.868], [-2.172, -3.67, 5.868], [-7.728, -8.043, 5.869], [-12.128, -8.043, 5.869], [-7.706, -2.927, 7.602], [-3.306, -2.927, 7.602], [-6.595, -7.301, 7.602], [-10.996, -7.301, 7.602], [-8.774, -6.627, 7.812], [-4.374, -6.627, 7.812], [-5.528, -2.254, 7.812], [-9.928, -2.254, 7.812], [-7.7, -0.514, 8.207], [-3.3, -0.514, 8.207], [-6.6, -4.888, 8.207], [-11.0, -4.888, 8.207], [-8.8, -4.207, 8.384], [-4.4, -4.207, 8.384], [-5.5, -8.58, 8.384], [-9.9, -8.58, 8.384], [-5.504, -3.48, 9.762], [-9.906, -3.482, 9.763], [-8.803, -7.865, 9.766], [-4.396, -7.868, 9.75], [-6.597, -7.178, 9.913], [-10.998, -7.173, 9.924], [-7.706, -2.794, 9.926], [-3.307, -2.783, 9.935], [-5.512, -1.07, 10.348], [-1.11, -1.073, 10.326], [-8.796, -5.445, 10.322], [-4.392, -5.443, 10.296], [-6.607, -4.748, 10.529], [-11.006, -4.748, 10.527], [-7.697, -0.387, 10.545], [-3.302, -0.391, 10.557], [-7.709, -4.069, 11.98], [-3.304, -4.015, 11.951], [-6.586, -8.415, 11.988], [-11.004, -8.402, 12.026], [-8.799, -7.688, 12.041], [-4.401, -7.689, 12.022], [-5.499, -3.325, 12.047], [-9.894, -3.342, 12.05], [-7.698, -1.649, 12.409], [-3.315, -1.573, 12.46], [-6.575, -6.02, 12.341], [-11.028, -5.988, 12.386], [-8.771, -5.388, 12.623], [-4.373, -5.312, 12.542], [-5.543, -0.93, 12.701], [-1.111, -0.997, 12.604], [-16.314, -12.383, 14.298], [-14.942, -8.241, 14.36], [-17.87, -14.644, 14.738], [-13.769, -10.939, 14.715], [-11.698, -8.331, 14.429], [-14.281, -14.554, 14.862], [-18.956, -11.008, 14.735], [-17.581, -8.655, 14.852], [-20.638, -13.12, 14.374], [-16.301, -13.18, 17.21], [-14.987, -10.06, 17.234], [-13.41, -7.357, 17.284], [-13.383, -12.952, 17.233], [-11.983, -10.169, 17.161], [-10.473, -7.376, 17.297], [-19.222, -13.055, 17.193], [-17.846, -10.222, 17.404], [-16.336, -7.061, 17.084], [-16.354, -11.304, 19.849], [-14.888, -8.389, 19.849], [-17.821, -14.22, 19.849], [-13.421, -11.304, 19.849], [-11.954, -8.389, 19.849], [-14.888, -14.22, 19.849], [-19.288, -11.304, 19.849], [-17.821, -8.389, 19.849], [-20.754, -14.22, 19.849], [-16.354, -13.248, 22.412], [-14.888, -10.332, 22.412], [-13.421, -7.417, 22.412], [-13.421, -13.248, 22.412], [-11.954, -10.332, 22.412], [-10.487, -7.417, 22.412], [-19.288, -13.248, 22.412], [-17.821, -10.332, 22.412], [-16.354, -7.417, 22.412]]}, "structure_relaxed_by_DFT": {"cell_angstrom": [[-8.8, 0.0, 0.0], [-4.4, -8.747, 0.0], [0.0, 0.0, 27.912]], "elements": ["B", "B", "B", "B", "Mo", "Mo", "Mo", "Mo", "Mo", "Mo", "Mo", "Mo", "B", "B", "B", "B", "B", "B", "B", "B", "Mo", "Mo", "Mo", "Mo", "Mo", "Mo", "Mo", "Mo", "B", "B", "B", "B", "B", "B", "B", "B", "Mo", "Mo", "Mo", "Mo", "Mo", "Mo", "Mo", "Mo", "B", "B", "B", "B", "B", "B", "B", "B", "Mo", "Mo", "Mo", "Mo", "Mo", "Mo", "Mo", "Mo", "B", "B", "B", "B", "Mg", "Mg", "Mg", "Mg", "Mg", "Mg", "Mg", "Mg", "Mg", "Mg", "Mg", "Mg", "Mg", "Mg", "Mg", "Mg", "Mg", "Mg", "Mg", "Mg", "Mg", "Mg", "Mg", "Mg", "Mg", "Mg", "Mg", "Mg", "Mg", "Mg", "Mg", "Mg", "Mg", "Mg", "Mg", "Mg"], "positions_angstrom": [[-5.514, -2.298, 5.5], [-9.914, -2.298, 5.5], [-8.788, -6.671, 5.5], [-4.388, -6.671, 5.5], [-6.59, -6.08, 5.799], [-10.99, -6.08, 5.799], [-7.711, -1.707, 5.798], [-3.31, -1.707, 5.798], [-5.507, -8.707, 6.126], [-9.907, -8.707, 6.126], [-8.794, -4.333, 6.125], [-4.393, -4.333, 6.125], [-6.572, -3.67, 5.868], [-2.172, -3.67, 5.868], [-7.728, -8.043, 5.869], [-12.128, -8.043, 5.869], [-7.706, -2.927, 7.602], [-3.306, -2.927, 7.602], [-6.595, -7.301, 7.602], [-10.996, -7.301, 7.602], [-8.774, -6.627, 7.812], [-4.374, -6.627, 7.812], [-5.528, -2.254, 7.812], [-9.928, -2.254, 7.812], [-7.7, -0.514, 8.207], [-3.3, -0.514, 8.207], [-6.6, -4.888, 8.207], [-11.0, -4.888, 8.207], [-8.8, -4.207, 8.384], [-4.4, -4.207, 8.384], [-5.5, -8.58, 8.384], [-9.9, -8.58, 8.384], [-5.506, -3.479, 9.753], [-9.903, -3.48, 9.759], [-8.801, -7.864, 9.755], [-4.398, -7.865, 9.749], [-6.597, -7.175, 9.895], [-10.999, -7.174, 9.901], [-7.708, -2.798, 9.908], [-3.307, -2.787, 9.914], [-5.516, -1.073, 10.349], [-1.11, -1.073, 10.338], [-8.794, -5.443, 10.327], [-4.39, -5.441, 10.3], [-6.612, -4.753, 10.517], [-11.008, -4.752, 10.517], [-7.693, -0.386, 10.534], [-3.299, -0.391, 10.537], [-7.703, -4.076, 11.998], [-3.295, -4.029, 11.947], [-6.598, -8.43, 11.988], [-11.016, -8.419, 12.001], [-8.815, -7.7, 12.001], [-4.416, -7.701, 12.011], [-5.493, -3.343, 12.017], [-9.889, -3.359, 12.026], [-7.703, -1.659, 12.388], [-3.33, -1.587, 12.424], [-6.572, -6.036, 12.327], [-11.021, -6.009, 12.363], [-8.776, -5.402, 12.623], [-4.376, -5.331, 12.53], [-5.543, -0.944, 12.677], [-1.11, -1.017, 12.607], [-16.3, -12.322, 14.308], [-14.937, -8.253, 14.379], [-17.828, -14.637, 14.734], [-13.682, -10.975, 14.692], [-11.746, -8.349, 14.426], [-14.352, -14.513, 14.87], [-19.016, -11.015, 14.695], [-17.631, -8.616, 14.767], [-20.591, -13.252, 14.427], [-16.291, -13.18, 17.218], [-14.967, -10.082, 17.206], [-13.408, -7.377, 17.276], [-13.372, -12.969, 17.234], [-11.966, -10.17, 17.183], [-10.473, -7.384, 17.288], [-19.21, -13.058, 17.211], [-17.827, -10.212, 17.356], [-16.338, -7.086, 17.067], [-16.351, -11.31, 19.809], [-14.884, -8.395, 19.809], [-17.818, -14.226, 19.809], [-13.418, -11.31, 19.809], [-11.951, -8.395, 19.809], [-14.884, -14.226, 19.809], [-19.285, -11.31, 19.809], [-17.818, -8.395, 19.809], [-20.751, -14.226, 19.809], [-16.351, -13.254, 22.372], [-14.884, -10.338, 22.372], [-13.418, -7.423, 22.372], [-13.418, -13.254, 22.372], [-11.951, -10.338, 22.372], [-10.484, -7.423, 22.372], [-19.285, -13.254, 22.372], [-17.818, -10.338, 22.372], [-16.351, -7.423, 22.372]]}, "work_of_adhesion_is_capped": "The calculated work to part is larger than the metal's own work of cohesion, so the work of adhesion is the latter. The work to part is the interface's, and a margin of under about 0.1 J/m² doesn't settle which would break first.", "notes_on_the_results": {"warnings": ["The first layer's atoms have moved sideways against one another by 0.6 Å in rms, so that layer has turned or rearranged under the rest of the film, and the results are for that structure. In PET-MAD this placing takes 2.20 J/m² to part, against a median of 2.19 for all 16."]}, "run_times": ["search of a film's placings with PET-MAD (100 atoms): 61 s on 16 vCPUs (AMD EPYC).", "r²SCAN+rVV10 relaxation of a slab, 5 runs (36 to 100 atoms): 23 to 143 s each on 16 vCPUs (AMD EPYC, Intel Xeon)."]}